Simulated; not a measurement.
{"formula": "Hf2SeS3", "space_group": "P-3m1", "property": "refractive index and optical absorption", "method": {"name": "r²SCAN+rVV10 by independent particles, moved to HSE06's gap, without excitons, local fields, phonons or spin–orbit coupling", "program": "dft", "known_error": "In our tests on 54 crystals with direct gaps over 1.2 eV, it missed the refractive index measured below the gap by 3% on average, while Abbe numbers were about a quarter too high, and absorption near the edge was often only half the measured."}, "notes": ["Local fields would lower the index and the absorption most for light polarised perpendicular to its layers. In our tests on four layered semiconductors, that index less the one within the layers was 0.2 to 0.6 too high, so a large birefringence may be half the real one, and a small one many times too small or of the wrong sign.", "The onsets share the error of HSE06's gap. In our tests on 150 semiconductors to which it gave 1 to 4 eV, HSE06 missed the measured gap by 0.3 eV on average, and was up to about 1 eV too narrow in ionic ones."], "caution": "Some of these results are doubtful; see the notes after them.", "structure": {"cell": {"a": 7.316, "c": 5.995}, "sites": [["Hf", "1a", 0, 0, 0], ["Hf", "3e", 0.5, 0, 0], ["Se", "2d", "1/3", "2/3", 0.2693], ["S", "6i", 0.1669, 0.8331, 0.7631]], "relaxed_in": "r²SCAN+rVV10", "starting_structure": "a calculated one from the Alexandria database"}, "values": {"refractive_index_at_long_wavelengths": 2.86, "electronic_permittivity": 8.19, "refractive_index_at_589_nm": 3.31, "refractive_index_at_589_nm_by_polarisation": {"across c": 3.49, "along c": 2.92}, "birefringence_at_long_wavelengths": 0.402, "birefringence_at_589_nm": 0.562, "abbe_number": null, "onset_of_direct_absorption_at_1_per_μm_eV": 1.78, "onset_above_band_gap_eV": 0.26, "onset_of_direct_absorption_at_10_per_μm_eV": 2.59, "direct_absorption_at_589_nm_per_μm": 1.4, "efficiency_of_an_ideal_solar_cell_0.5_μm_thick_by_direct_absorption_percent": 20.1}, "ground_state": {"method": "r²SCAN+rVV10", "program": "dft", "energy_above_hull_meV_per_atom": 3, "magnetic_order": "none"}, "notes_on_the_results": {"notes": ["Every transition is moved up by 0.46 eV, which makes the least direct gap 1.67 eV, as in HSE06. The band gap in HSE06 is 1.52 eV, and without phonons nothing is absorbed between the two.", "The transition across r²SCAN+rVV10's least direct gap, at A, is weak: its Kane energy 2|p|²/m is 0.27 eV, as a mean over polarisations (0.40 across c and 0.00 along c). That is summed over the 2 transitions within about 0.03 eV of the lowest. The first transition at that point whose mean Kane energy is 1 eV or more lies 1.04 eV higher.", "Some polarisation reaches 1 per μm at 1.75 eV, and at 2.30 eV all of them do, a spread of 0.55 eV. By axis, it is first reached at 1.75 eV across c and 2.30 eV along c. In between, the strongest absorption falls back to 1.8 per μm, at 2.18 eV.", "Up to 9 eV, the mean ε₂, smoothed, has peaks of 14 at 3.2 eV and 9.6 at 6.3 eV.", "Light of 589 nm lies above the direct gap, so the index there is the real part of a complex one, which we haven't tested and which can change fast with the wavelength. The mean index rises by 0.7784 from 656 to 486 nm, for an Abbe number of 3.0, which doesn't count, since the crystal absorbs at or near those wavelengths.", "Sunlight (AM1.5G) offers 28.3 mA/cm² above the band gap of 1.52 eV, of which a film 500 nm thick on a mirror, with no reflection at its front, absorbs 18.0 by direct transitions. With only the radiative loss of a perfect absorber with that gap, a film's efficiency would be 20.1%.", "Spin–orbit coupling, which is left out, narrows the least direct gap by 0.13 eV, and may move the onsets by as much.", "The remaining notes are on the crystal's structure and ground state.", "At its size, the gap in r²SCAN+rVV10 is typically 20 to 40% too narrow, by our tests, and can be under half the real one."]}, "run_times": {"this_property": ["HSE06 single point with band energies (12 atoms, 80 k-points, bands at 3 k-points): 51 s on 16 vCPUs (AMD EPYC).", "r²SCAN+rVV10 single point with independent-particle optics, 2 runs (12 atoms, 80 k-points): 26 s (1 k-point for the optics, 38 empty bands) and 12 min (72 empty bands) on 4 vCPUs (AMD EPYC).", "Together these used 64 vCPU-minutes."]}}